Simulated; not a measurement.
{"film": "amorphous InGaZnO₄", "defect": "an oxygen vacancy", "method": "Plane-wave PAW DFT in VASP 6.6.1, with the potentials In_d, Ga_d_GW, Zn, O and H, at 450 eV, in a periodic amorphous cell of about 72 metal atoms, made self-consistent at the one k-point (¼, ¼, ¼). Each run begins with a rough one in PBEsol, which in a charged cell gives a BRMIX warning, as it starts from neutral atoms. Every run is a single point at a structure that r²SCAN relaxed in our DFT code, in a cell that a learned potential had quenched. A defect's structure is a minimum from a search about one site. It needn't be the lowest there, nor its charge the stable one. The cell has one defect for about 100 O, and a uniform background cancels any charge. Its O are matched to the perfect film's by the least movement, which also names any vacant site, and a distance from the defect is from the nearest of that site and its H. r²SCAN and LAK are meta-GGAs, and HSE06 is a screened hybrid. A quadrupole coupling, as NMR sees it, is C_Q = eQV_zz/h, where V_zz is the largest principal value in size of the electric field gradient at the nucleus, with the atoms at rest and no spin. η is that tensor's asymmetry, from 0 to 1, and near 1 the sign of C_Q means little. Q is 2.85783 for ²H, −25.58 for ¹⁷O, 772 for ¹¹⁵In, 107 for ⁷¹Ga and 122 for ⁶⁷Zn, in mb (Pyykkö, Mol. Phys. 116, 1328, 2018), the last good to 8%. The cores are frozen, so their polarisation is left out. The atoms described are any H, any hydroxyl's O, the nearest metal to any H on metal and, where electrons are trapped, the nearby metal or pair of metals whose spheres gain most s electrons in r²SCAN. Beside an H, those must also match the metals that hold the electrons in our DFT code. If that leaves no O or no metal, the most changed one is added, which is that within 4 Å whose 1s level the defect moves most, up or down. In, Ga and Zn count as bonded to O within 2.65, 2.35 and 2.5 Å, and to H within 2.45, 2.2 and 2.25, and H to O within 1.3.", "film's_making": "The film is modelled by 8 cubic, periodic and stoichiometric cells of 168 atoms, with no surface and no hydrogen of their own. A learned potential cooled each from a melt, at 10 K/ps from 1,900 to 700 K, at no pressure. r²SCAN relaxed the cells to zero pressure, though a cube keeps a shear stress of about 1 GPa, and aged them: it put a vacancy (neutral, and +2) or a proton at each O, or a hydride beside each metal atom, relaxed, undid that and relaxed again, and kept any form that was over 0.04 eV lower with no O–O or metal–metal bond. A wider search can still find lower ones. A sputtered or ALD film isn't made so, and its structure may differ.", "known_errors": "Against PySCF's r²SCAN with all electrons in 11 small molecules, the gradients at In, Ga and Zn were on average 10 to 12% too small with the usual potentials, and 2 to 4% with semicore ones, which free the next s and p shells. With either they were about 4% too small at O, and 3% too large at H. In four cells of amorphous InGaZnO₄, semicore potentials raised In's by 10%, Ga's by 9% and Zn's by 4%. No value here is corrected for that. In five defects' cells with the usual potentials, a cutoff of 600 eV or four k-points moved an element's in r²SCAN by under 1% on average. No larger cell was tried, and no second code has repeated a film.", "lab_check": "Against seven measured couplings of Zn, Ga and O in crystalline oxides and hydroxides, r²SCAN's median miss was 20%, which misses our bar of 15%, LAK's 20% and HSE06's 18%. r²SCAN's were 20 to 26% too small at three Ga, 43% at the one Zn, and up to 17% too large at three O. With semicore potentials, which we tried afterwards, its median miss was 18%. We found none at In or H, or in a film.", "series": "Quadrupole couplings: oxygen vacancies in amorphous InGaZnO₄", "cell": {"name": "cell 6, site 92", "atoms_with_no_defect": "In24 Ga24 Zn24 O96", "side_Å": 12.75, "film's_density_g/cm³": 5.84}, "charge": "0", "metals_about_the_vacant_site_in_the_perfect_film": "In2GaZn", "atoms_within_4_Å_of_the_defect_or_described_below,_by_their_numbers_in_this_cell,_xyz_in_Å": "the vacant site: 0.00 0.00 0.00; O 84: 1.19 -0.56 1.36; In 10: -0.83 -1.39 1.00; Zn 60: 0.17 -1.21 -1.53; Ga 31: 1.64 1.09 0.53; O 90: 0.44 1.91 -0.58; In 6: -1.57 1.38 -0.22; O 119: 1.95 -1.91 -1.24; O 115: -1.41 -2.34 -1.50; O 89: -2.54 1.06 1.64; O 102: 1.40 1.99 2.12; Zn 68: 0.69 0.48 3.14; O 105: -0.18 -0.65 -3.31; O 161: -2.00 1.69 -2.26; O 103: 3.33 1.00 -0.13; O 166: -0.83 -0.98 3.30; O 162: 0.10 -3.48 0.66; Ga 38: -0.70 1.06 -3.38; O 79: -2.86 -1.76 1.63; Zn 58: 2.74 -1.41 2.18; Zn 53: 0.49 3.42 -1.86; O 135: 0.86 2.09 -3.27; O 114: -1.77 3.52 0.54", "about_this_form": ["In r²SCAN this form's highest filled level lies 0.3 to 0.7 eV under the conduction edge. "], "nuclei": [{"nucleus": "¹⁷O of atom 166", "is": "the most changed O within 4 Å", "neighbours_(and_how_many_O_each_metal_has)": "Ga at 1.97 Å (5 O), Zn at 2.11 Å (5 O), In at 2.16 Å (5 O), In at 2.33 Å (4 O)", "from_the_defect_Å": 3.54, "in_the_perfect_film": "Ga at 1.86 Å (5 O), Zn at 2.13 Å (5 O), In at 2.23 Å (6 O), In at 2.34 Å (6 O)", "moved_from_there_Å": 0.58, "in_the_perfect_film_in_r²SCAN": {"C_Q_MHz": -3.56, "η": 0.74}, "C_Q_MHz": {"r²SCAN": 2.87, "LAK": 2.69, "HSE06": 2.99}, "η": {"r²SCAN": 0.65, "LAK": 0.7, "HSE06": 0.59}}, {"nucleus": "¹¹⁵In of atom 10", "is": "a metal with a share of the trapped electrons", "neighbours": "O at 2.16, 2.21, 2.32 and 2.33 Å; nearest metal Zn at 2.73 Å", "from_the_defect_Å": 1.9, "in_the_perfect_film": "O at 2.09, 2.09, 2.19, 2.21 and 2.41 Å; nearest metal Zn at 3.01 Å", "moved_from_there_Å": 0.4, "s_electrons_gained_in_r²SCAN": 0.13, "in_the_perfect_film_in_r²SCAN": {"C_Q_MHz": -239, "η": 0.17}, "C_Q_MHz": {"r²SCAN": 208, "LAK": 213, "HSE06": 222}, "η": {"r²SCAN": 0.92, "LAK": 0.84, "HSE06": 0.86}}, {"nucleus": "¹¹⁵In of atom 6", "is": "a metal with a share of the trapped electrons", "neighbours": "O at 2.11, 2.11, 2.13 and 2.28 Å; nearest metal In at 3.11 Å", "from_the_defect_Å": 2.1, "in_the_perfect_film": "O at 2.06, 2.10, 2.15, 2.17 and 2.27 Å; nearest metal Ga at 3.03 Å", "moved_from_there_Å": 0.3, "s_electrons_gained_in_r²SCAN": 0.06, "in_the_perfect_film_in_r²SCAN": {"C_Q_MHz": -179, "η": 0.44}, "C_Q_MHz": {"r²SCAN": -213, "LAK": -204, "HSE06": -222}, "η": {"r²SCAN": 0.06, "LAK": 0.16, "HSE06": 0.1}}], "other_atoms_within_4_Å": {"columns": "the atom (and its neighbours), its distance from the defect in Å, C_Q in MHz in the perfect film in r²SCAN, the same here in r²SCAN, LAK and HSE06, and η here in r²SCAN", "rows": ["O 84 (InGaZn2, was In2Zn2) 1.90 -2.74 2.97 2.84 3.01 0.57", "Zn 60 (3 O, was 4 O) 1.96 20.4 29.5 29.2 29.6 0.39", "Ga 31 (4 O) 2.04 17.6 16.2 16.3 16.7 0.38", "O 90 (InGaZn, was InGaZn2) 2.05 2.71 5.05 4.72 5.19 0.56", "O 119 (Zn4) 3.00 2.79 2.52 2.45 2.54 0.87", "O 115 (InGaZn, was In2GaZn) 3.12 3.39 4.65 4.37 4.85 0.52", "O 89 (In3) 3.21 5.23 4.41 4.06 4.60 0.58", "O 102 (Ga2Zn) 3.23 5.37 4.34 4.11 4.49 0.31", "Zn 68 (5 O) 3.25 18.7 17.6 18.1 17.7 0.12", "O 105 (GaZn2) 3.38 2.75 4.77 4.44 4.94 0.29", "O 161 (InGaZn) 3.46 5.52 4.66 4.35 4.90 0.78", "O 103 (Ga2Zn2) 3.48 -4.25 -3.52 -3.30 -3.71 0.97", "O 162 (InGa2Zn) 3.55 -1.99 -2.42 -2.29 -2.53 0.76", "Ga 38 (4 O) 3.61 9.5 14.4 14.5 15.1 0.82", "O 79 (In2Ga2) 3.74 3.68 2.69 2.52 2.80 0.59", "Zn 58 (4 O) 3.78 47.5 29.7 30.3 30.1 0.31", "Zn 53 (4 O, was 5 O) 3.92 22.9 42.4 43.4 42.6 0.18", "O 135 (Ga2Zn2) 3.98 -2.81 -2.81 -2.66 -2.97 0.99", "O 114 (In2GaZn) 3.98 -2.81 -3.08 -2.98 -3.14 0.61"]}, "run_times": ["r²SCAN ground state, with core levels and field gradients, in VASP, 2 runs (167 to 168 atoms): 497 to 917 s each on 16 vCPUs (AMD EPYC, Intel Xeon).", "LAK ground state, with core levels and field gradients, in VASP (167 atoms): 626 s on 16 vCPUs (Intel Xeon).", "HSE06 ground state, with core levels and field gradients, in VASP (167 atoms): 2,072 s on 16 vCPUs (Intel Xeon)."]}